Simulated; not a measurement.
{"series": "Exchange of hydroxide, oxide or water for C₆H₆O₂, to give M(IV) with 1 × catecholate, at a net charge of −1", "what_changes": "the element M", "about": "These values are gathered from the members' own records, and the series may have further members that aren't given here. A pair of members is compared in the methods that have both. The methods disagree on it if two put it in opposite orders, each by more than any stated margin, and it's otherwise too close to tell if one is within that margin. Signs are counted likewise. A percentage is null where the mean size is within the margin. Agreement between methods doesn't show that they're right.", "quantities": [{"quantity": "log₁₀ K of exchange, with 12 outer waters", "methods_and_checks": ["Single points in def2-TZVPD and SMD water, with any CCSD(T) in a local approximation (DLPNO) and near its basis limit, on B3LYP-D4's structures and vibrations of the lowest forms that a learned potential proposed, at 25 °C. Any CCSD(T) has ωB97M-V's outer waters. All methods share their arrangements, which scatter by about 6 kJ/mol a solute, so small differences between members may be chance. We found too few measured constants of this sort to check it. As a rough guide, this is the check of our binding constants. Against 553 binding constants that were measured, or follow from measured constants, ωB97M-V's values with 12 outer waters were 2.5 powers of ten off on average (50% of their mean size), with a mean error of +1.8."], "members": [{"member": "Si", "note": "[SiO(OH)₃]⁻ + C₆H₆O₂ ⇌ [Si(C₆H₄O₂)(OH)₃]⁻ + H₂O.", "ωB97M-V": 1.0, "PBE0-D3(BJ)": -0.1, "r²SCAN-D4": -0.5, "CCSD(T)": 1.4}, {"member": "Ge", "note": "[Ge(OH)₅]⁻ + C₆H₆O₂ ⇌ [Ge(C₆H₄O₂)(OH)₃]⁻ + 2 H₂O.", "ωB97M-V": 6.0, "PBE0-D3(BJ)": 7.6, "r²SCAN-D4": 6.3, "CCSD(T)": 7.0}], "agreement": {"margin": 0.5, "all methods": {"on_each_member's_sign": {"agree": 1, "disagree": 0, "too_close_to_tell": 1}, "on_each_pair's_order": {"agree": 1, "disagree": 0}}, "PBE0-D3(BJ) against ωB97M-V": {"on_each_member's_sign": {"agree": 1, "disagree": 0, "too_close_to_tell": 1}, "on_each_pair's_order": {"agree": 1, "disagree": 0}, "mean_difference": 0.25, "mean_absolute_difference_as_percent_of_the_mean_size": 38.6, "mean_absolute_difference_in_changes_between_members_as_percent_of_their_mean_size": 54.0}, "r²SCAN-D4 against ωB97M-V": {"on_each_member's_sign": {"agree": 1, "disagree": 0, "too_close_to_tell": 1}, "on_each_pair's_order": {"agree": 1, "disagree": 0}, "mean_difference": -0.6, "mean_absolute_difference_as_percent_of_the_mean_size": 25.7, "mean_absolute_difference_in_changes_between_members_as_percent_of_their_mean_size": 36.0}, "CCSD(T) against ωB97M-V": {"on_each_member's_sign": {"agree": 2, "disagree": 0}, "on_each_pair's_order": {"agree": 1, "disagree": 0}, "mean_difference": 0.7, "mean_absolute_difference_as_percent_of_the_mean_size": 20.0, "mean_absolute_difference_in_changes_between_members_as_percent_of_their_mean_size": 12.0}}}, {"quantity": "log₁₀ K of exchange, with no outer waters", "methods_and_checks": ["Single points in def2-TZVPD and SMD water, with any CCSD(T) in a local approximation (DLPNO) and near its basis limit, on B3LYP-D4's structures and vibrations of the lowest forms that a learned potential proposed, at 25 °C. Each species' form was chosen by ωB97M-V, allowing for outer waters, and so needn't be its lowest without them, or in another method. We found too few measured constants of this sort to check it. As a rough guide, this is the check of our binding constants. Against 553 binding constants that were measured, or follow from measured constants, ωB97M-V's values with no outer waters were 9.3 powers of ten off on average (185% of their mean size), with a mean error of +9.3."], "members": [{"member": "Si", "note": "[SiO(OH)₃]⁻ + C₆H₆O₂ ⇌ [Si(C₆H₄O₂)(OH)₃]⁻ + H₂O.", "ωB97M-V": 5.9, "PBE0-D3(BJ)": 6.0, "r²SCAN-D4": 6.2, "LC-ωPBE-D3(BJ)": 6.3, "CCSD(T)": 6.3}, {"member": "Ge", "note": "[Ge(OH)₅]⁻ + C₆H₆O₂ ⇌ [Ge(C₆H₄O₂)(OH)₃]⁻ + 2 H₂O.", "ωB97M-V": 8.5, "PBE0-D3(BJ)": 9.0, "r²SCAN-D4": 8.7, "LC-ωPBE-D3(BJ)": 9.2, "CCSD(T)": 9.5}], "agreement": {"margin": 0.5, "all methods": {"on_each_member's_sign": {"agree": 2, "disagree": 0}, "on_each_pair's_order": {"agree": 1, "disagree": 0}}, "PBE0-D3(BJ) against ωB97M-V": {"on_each_member's_sign": {"agree": 2, "disagree": 0}, "on_each_pair's_order": {"agree": 1, "disagree": 0}, "mean_difference": 0.3, "mean_absolute_difference_as_percent_of_the_mean_size": 4.2, "mean_absolute_difference_in_changes_between_members_as_percent_of_their_mean_size": 15.4}, "r²SCAN-D4 against ωB97M-V": {"on_each_member's_sign": {"agree": 2, "disagree": 0}, "on_each_pair's_order": {"agree": 1, "disagree": 0}, "mean_difference": 0.25, "mean_absolute_difference_as_percent_of_the_mean_size": 3.5, "mean_absolute_difference_in_changes_between_members_as_percent_of_their_mean_size": 3.8}, "LC-ωPBE-D3(BJ) against ωB97M-V": {"on_each_member's_sign": {"agree": 2, "disagree": 0}, "on_each_pair's_order": {"agree": 1, "disagree": 0}, "mean_difference": 0.55, "mean_absolute_difference_as_percent_of_the_mean_size": 7.6, "mean_absolute_difference_in_changes_between_members_as_percent_of_their_mean_size": 11.5}, "CCSD(T) against ωB97M-V": {"on_each_member's_sign": {"agree": 2, "disagree": 0}, "on_each_pair's_order": {"agree": 1, "disagree": 0}, "mean_difference": 0.7, "mean_absolute_difference_as_percent_of_the_mean_size": 9.7, "mean_absolute_difference_in_changes_between_members_as_percent_of_their_mean_size": 23.1}}}, {"quantity": "the product's shortest bond from the centre to that ligand, in Å", "methods_and_checks": ["B3LYP-D4 in C-PCM water, with no outer waters. Each species' form was chosen by ωB97M-V, allowing for outer waters, and so needn't be its lowest without them, or in another method."], "members": [{"member": "Si", "note": "In [Si(C₆H₄O₂)(OH)₃]⁻.", "B3LYP-D4": 1.732}, {"member": "Ge", "note": "In [Ge(C₆H₄O₂)(OH)₃]⁻.", "B3LYP-D4": 1.87}]}]}